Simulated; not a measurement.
{"formula": "BaIr2Si2", "space_group": "P2_1/c", "property": "dilute substitutional solute", "of": {"solute": "Hf"}, "method": {"name": "r²SCAN supercell, relaxed in a fixed cell and corrected for its strain", "program": "dft", "known_error": "In pure non-magnetic metals, plain r²SCAN missed 22 measured heats of solution by 0.13 eV on average and up to 0.5, 32 changes of volume by 0.6 Å³ and up to 3.8, with transition metals' the worst, and 18 bindings with a vacancy by 0.07 eV and up to 0.2, and all three heats at saturation were 0.3 to 0.7 eV too high; no compound was checked."}, "notes": ["One atom of Hf took the place of one of Si or Ba or Ir in a supercell of 60 atoms that repeats every 10.2 Å, and the atoms were relaxed in the fixed cell. Each of five unlike sites was calculated.", "An element's sites are numbered in the order in which the structure lists them.", "The values leave out spin–orbit coupling."], "values": {"replaces": "Si", "site": ["Si", "4e", 0.0736, 0.5801, 0.3718], "heat_of_solution_from_its_element_eV": -0.11, "chemical_potential_of_the_replaced_atom_for_that_heat_from_its_element_eV": -1.85, "heat_of_solution_at_saturation_eV": 1.58, "change_of_volume_Å3_per_solute_atom": 15.9}, "structure": {"cell": {"a": 7.922, "b": 6.726, "c": 7.725, "beta": 91.83}, "sites": [["Ba", "4e", 0.2345, 0.1175, 0.497], ["Ir", "4e", 0.1377, 0.6671, 0.6705], ["Ir", "4e", 0.3788, 0.6046, 0.3858], ["Si", "4e", 0.0736, 0.5801, 0.3718], ["Si", "4e", 0.4366, 0.6489, 0.6864]], "relaxed_in": "r²SCAN", "starting_structure": "a calculated one from the Materials Project"}, "ground_state": {"method": "r²SCAN", "program": "dft", "energy_above_hull_meV_per_atom": 0, "magnetic_order": "none"}, "notes_on_the_results": {"notes": ["Its heat of solution on Si1 is −0.11 eV, counted from hcp Hf (space group P6_3/mmc), so dissolving it gives off heat. That is for the growth of the host that favours the solute most, with a chemical potential, counted from the element at 0 K, of −1.85 eV for Si, in equilibrium with solid BaIr₂ (structure by analogy). The heat would be 0.42 eV on Si2, 0.83 eV on Ba, 1.09 eV on Ir2 and 1.60 eV on Ir1, in the growth that favours each. So those differences needn't be site preferences. The Hf prefers the site of Si1 to that of Ir2 by 2.49 eV where the host is grown poorest in Si, the site of Ba to that of Si1 by 0.32 eV where it is poorest in Ba, and the site of Ir2 to that of Si1 by 0.40 eV where it is poorest in Ir. At saturation the heat on Si1 is 1.58 eV, with chemical potentials, counted from the elements at 0 K, of −1.44 eV for Hf and −1.61 eV for Si, in equilibrium with solid BaIrSi from Alexandria and solid HfIr (structure by analogy). That heat depends on how stable solid BaIrSi and solid HfIr really are, for which only a predicted structure was used. The higher the heat at saturation, the less dissolves.", "With the Hf on Si1, relaxing moves the nearest atoms: 4 Ir by 0.17 Å outwards on average; 1 Si by 0.09 Å outwards. The Hf ends 0.06 Å off the site, and as nearest neighbours has 4 Ir at 2.55 to 2.58 Å and 1 Si at 2.70 Å. By the cell's stress and the host's bulk modulus, each atom of Hf would swell the crystal by 15.9 Å³, or 77% of a mean atom's volume. For the fixed cell's strain, 0.06 eV has been taken off its energy there. For a large misfit, larger cells changed the heats by up to 0.2 eV in our three tests, and may change them by more. This state has no moments, and no run started with one on the solute.", "On Si2 the Hf would change the volume by +12.9 Å³, and has 4 Ir at 2.54 Å. On Ba it would change the volume by −9.0 Å³, ends 0.81 Å off the site, and has 2 Ir at 2.63 to 2.66 Å and 3 Si at 3.00 to 3.06 Å. On Ir2 it would change the volume by +13.1 Å³, and has 4 Si at 2.55 to 2.61 Å and 3 Ir at 2.75 to 3.03 Å. On Ir1 it would change the volume by +11.1 Å³, and has 4 Si at 2.60 to 2.62 Å and 2 Ir at 2.88 to 3.10 Å.", "No site between the atoms was calculated. Each cell was relaxed again after the Hf had been pushed 0.3 Å off its place, so that no symmetry could hold it. That gained no more than 0.02 eV. A lower form may still have been missed. Zero-point motion and the entropy of vibrations are left out."]}, "run_times": {"this_property": ["Choice of a supercell: 2 s on 16 vCPUs (Intel Xeon).", "r²SCAN single point, 13 runs: from 54 s (20 atoms, 432 k-points) to 6.0 min (60 atoms, 144 k-points) on 16 vCPUs (AMD EPYC), summing to 37 min.", "r²SCAN relaxation in a fixed cell, 15 runs (60 atoms, 18 k-points): from 59 s (5 steps) to 2.1 min (8 steps) on 16 vCPUs (AMD EPYC), summing to 22 min.", "Together these used 16 vCPU-hours.", "Its runs, timed or not, include those on the perfect crystal, but not any shared ones behind its elements' energies and its competing phases."]}}